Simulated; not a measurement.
{"formula": "Cs2SO4", "space_group": "Pnma", "property": "relaxed structure and ground state", "method": {"name": "vdW-DF3-opt2", "program": "VASP 6.6.1", "in_general": "The crystal is relaxed with density functional theory in VASP, a plane-wave PAW code, using vdW-DF3-opt2, a nonlocal van der Waals functional, with spin. DFT starts from a learned potential's guess (PET-MAD or PET-OMat) where that lies near the starting structure, and from the starting structure too where the guess goes far. A few collinear magnetic orders are tried wherever a moment survives, and the relaxation keeps the starting symmetry unless such an order lowers it. All this is at 0 K, for perfectly ordered crystals, without zero-point energy, spin–orbit coupling or a Hubbard U. VASP gives the energies, forces and stresses, and our own optimiser moves the atoms and the cell, with the stress corrected for the finite cutoff."}, "structure": {"cell": {"a": 8.19, "b": 6.205, "c": 10.86}, "sites": [["Cs", "4c", 0.0136, 0.25, 0.1984], ["Cs", "4c", 0.3262, 0.25, 0.9084], ["S", "4c", 0.2584, 0.25, 0.583], ["O", "4c", 0.2025, 0.25, 0.4512], ["O", "4c", 0.4406, 0.25, 0.5897], ["O", "8d", 0.1925, 0.0528, 0.6456]], "relaxed_in": "vdW-DF3-opt2", "starting_structure": "a measured one from the Crystallography Open Database", "before_relaxation": {"space_group": "Pnma", "cell": {"a": 8.239, "b": 6.256, "c": 10.937}, "sites": [["Cs", "4c", 0.0112, 0.25, 0.2015], ["Cs", "4c", 0.323, 0.25, 0.9094], ["S", "4c", 0.2594, 0.25, 0.5827], ["O", "4c", 0.2023, 0.25, 0.4546], ["O", "4c", 0.4374, 0.25, 0.5867], ["O", "8d", 0.1961, 0.0576, 0.6446]]}}, "values": {"volume_Å3_per_atom": 19.71, "density_g_per_cm3": 4.35, "formation_energy_eV_per_atom": -2.016, "band_gap_eV": 5.33, "least_direct_gap_eV": 5.35, "magnetic_order": "none"}, "measured": ["Measured at an unlisted temperature: a = 8.239 Å, b = 6.256 Å and c = 10.937 Å (Weber et al., Journal of Physics: Condensed Matter 1, 8543, 1989; COD 1530987). The relaxed volume is 2.1% smaller. In the measured cell, the relaxed fractional coordinates put every atom within 0.05 Å of its measured place."], "notes_on_the_results": {"notes": ["Relaxed Cs₂SO₄: space group Pnma, 28 atoms in the primitive cell, 19.71 Å³ per atom, 4.35 g/cm³", "Neighbours: Cs1 has 9 O at 3.02 to 3.34 Å. Cs2 has 11 O at 3.15 to 3.58 Å [2 more O at 4.28 Å]. S has 4 O (1 at 1.49 and 3 at 1.50 Å). O1 has 1 S at 1.50 Å and 5 Cs (1 at 3.02, 3 at 3.15 and 1 at 3.44 Å). O2 has 1 S at 1.49 Å and 5 Cs at 3.16 to 3.58 Å. O3 has 1 S at 1.50 Å and 5 Cs at 3.04 to 3.29 Å. The shortest Cs–S distance is 3.54 Å.", "Formation energy: −2.016 eV per atom, from bcc Cs (space group Im-3m), orthorhombic S₈ (space group Fddd) and O₂ molecules.", "Magnetism: no moments survive from a start with parallel spins.", "Band gap (vdW-DF3-opt2): 5.33 eV, indirect, from a point near k = (0, 0.26, 0) to Γ. At their nearest, the two edges' k-points lie 0.26 Å⁻¹ apart. The least direct gap is 5.35 eV, at Γ. Here k is in the reciprocal axes of the conventional cell."]}, "run_times": {"this_calculation": ["VASP, vdW-DF3-opt2 single point, 2 runs (28 atoms): 2.3 min (54 k-points) and 2.3 min (12 k-points, spin-polarised, light settings) on 32 vCPUs.", "The learned potential PET-OMat, finite-difference Hessian to precondition DFT's relaxation (28 atoms): 6 s on 4 vCPUs (AMD EPYC).", "VASP, vdW-DF3-opt2 relaxation (28 atoms, 12 k-points, 4 steps): 7.1 min on 32 vCPUs (AMD EPYC).", "VASP, vdW-DF3-opt2 single point with band energies (28 atoms, 24 k-points, bands at 54 k-points): 4.7 min on 32 vCPUs (AMD EPYC).", "Together these used 8.8 vCPU-hours."]}}